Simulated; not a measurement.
{"formula": "La2O3", "space_group": "P-3m1", "property": "a dopant's or impurity's charge states, levels and formation energy", "of": {"defect": "Ce on La's site"}, "series": ["Guests on La's site in La2O3 (P-3m1)", "Ce on La's site in different crystals"], "results": {"r²SCAN": {"method": {"name": "r²SCAN supercell at one k-point, searched from several starting structures in PBEsol, corrected for its size, and set against HSE06's band edges, with the energies of the states that are stable or nearly so from a larger supercell of 120 atoms", "program": "VASP 6.6.1 for the supercells and the alignment of the band edges, and our DFT code for the host's permittivities, gap in HSE06 and competing phases, with our own scripts for the search, the relaxations and the size correction", "known_error": "Levels of a 4f shell weren't checked against measurement. In r²SCAN, Eu's lay 1.1 and 2.9 eV nearer the valence band, in two crystals, than an empirical model of spectra puts them. Formation energies were checked only for 8 interstitial 3d metals in Si, and were 0.43 eV (16%) from measured ones on average, and mostly too low.", "formation_energies": "They are VASP's, all lowered by 0.08 eV, which is our DFT code's difference from it on single points at a charge of +1, each with its own elements. That is because VASP's PAW files here are lighter."}, "values": {"host_band_gap_in_HSE06_eV": 5.28, "stable_charges": [1, 0, -1], "further_charges_may_be_stable": true, "transition_levels": [{"charges": "+1/0", "above_valence_band_eV": 3.1, "below_conduction_band_eV": 2.18}, {"charges": "0/-1", "above_valence_band_eV": null, "below_conduction_band_eV": null}], "formation_energy_with_fermi_level_at_valence_band_top_eV": {"+1": -3.04, "0": 0.06, "-1": null}, "formation_energy_with_fermi_level_in_mid_gap_eV": -0.4, "growth_for_these_energies": {"favours_the_defect": "most", "chemical_potentials_from_elements_at_0_K_eV": {"Ce": 0.0, "La": 0.0}, "in_equilibrium_with": ["solid La₅Ce₃O₁₂ (structure by analogy)"]}, "unpaired_electrons": {"+1": 0, "0": 1, "-1": 2}, "capture_of_a_carrier": {"charge_before": 0, "captures": "hole", "zero_phonon_line_eV": 3.1, "relaxation_energy_eV": 0.98, "mean_phonon_energy_meV": 55, "huang_rhys_factor": 17.7, "classical_barrier_to_nonradiative_capture_eV": 1.15, "emission_peak_if_radiative_eV": 2.12, "emission_width_at_300_K_eV": 0.62}}, "bader_charges": {"method": "Bader's partition of r²SCAN's density in our DFT code, on VASP's structures and spins, in units of e. They are usually much smaller than formal charges.", "doubt": "For this defect, or for many in silicon, our DFT code warned of the partition, or left some electrons in basins without a nucleus. So all these charges may be far off.", "by_the_cell's_charge": {"+1": {"guest": 2.35, "atom_that_it_replaces": 2.09, "nearest_neighbours": [{"element": "O", "count": 7, "mean_charge": -1.34, "in_the_perfect_crystal": -1.4}]}, "0": {"guest": 2.07, "atom_that_it_replaces": 2.09, "nearest_neighbours": [{"element": "O", "count": 7, "mean_charge": -1.39, "in_the_perfect_crystal": -1.4}]}, "−1": {"guest": 1.92, "atom_that_it_replaces": 2.09, "nearest_neighbours": [{"element": "O", "count": 7, "mean_charge": -1.41, "in_the_perfect_crystal": -1.4}]}, "−3": {"guest": 1.6, "atom_that_it_replaces": 2.09, "nearest_neighbours": [{"element": "O", "count": 6, "mean_charge": -1.43, "in_the_perfect_crystal": -1.39}]}}}, "second_code": {"method": "Our DFT code repeated the stable states in r²SCAN as single points on VASP's structures and spins, with its own PAW files and its own energies of the elements. It then searched each for a lower electronic state, with the spin free and the atoms held. The structures, the band edges, any change in a larger supercell and any hydrogen-like estimate are taken from the first calculation, so those aren't checked.", "levels_above_valence_band": {"(+1/0)": {"VASP_eV": 3.1, "dft_eV": 3.12, "difference_as_percent_of_the_gap": 0.3}}, "formation_energy_from_the_elements_in_mid_gap": {"VASP_eV": -0.32, "dft_eV": -0.4, "difference_as_percent": -24.7}, "search_by_charge": {"+1": "It found no state more than 0.05 eV lower.", "0": "It found no state more than 0.05 eV lower.", "−1": "It found no state more than 0.05 eV lower.", "−3": "It found no state more than 0.05 eV lower."}}, "g0w0": {"method": "Our DFT code ran G₀W₀ from r²SCAN, without spin–orbit coupling, on the host's own cell, with a k-mesh of 5×5×4, and on the defect's closed shells, with the supercell's 60 sites and one k-point. A closed shell's quasiparticle gives the level with the atoms held, and our own code corrects that for the cell's size, taking its charge as a point. VASP's energy of the relaxation that follows is added where an electron leaves, and subtracted where one arrives. A level that takes several electrons at once is the mean of its steps. These levels weren't converged in the cell's size or checked against measurements, and a d or f level can depend strongly on the functional from which G₀W₀ starts.", "host's_gap_eV": 5.56, "levels": {"(+1/0)": {"r²SCAN's_level_as_percent_of_HSE06's_gap": 59, "doubt": "Our DFT code warned of this quasiparticle, or it mixes several of r²SCAN's orbitals.", "G₀W₀'s_level_above_its_valence_band_eV": 2.88, "as_percent_of_its_gap": 52, "steps": [{"from_charge": 1, "to_charge": 0, "G₀W₀'s_level_with_the_atoms_held_eV": 3.86, "r²SCAN's_relaxation_energy_eV": 0.99, "change_in_a_larger_supercell_eV": 0.01}]}}}}, "HSE06": {"method": {"name": "HSE06 supercell at one k-point, with the atoms relaxed from where r²SCAN left them after a search in PBEsol, and corrected for its size, with r²SCAN's changes of energy in a larger supercell of 120 atoms", "program": "Our DFT code, after the semilocal runs in VASP 6.6.1, with our own scripts for the search, the relaxations and the size correction", "known_error": "Levels of a 4f shell weren't checked against measurement. In r²SCAN, Eu's lay 1.1 and 2.9 eV nearer the valence band, in two crystals, than an empirical model of spectra puts them."}, "values": {"host_band_gap_eV": 5.23, "stable_charges": [1, 0, -1], "further_charges_may_be_stable": true, "transition_levels": [{"charges": "+1/0", "above_valence_band_eV": 2.75, "below_conduction_band_eV": 2.48}, {"charges": "0/-1", "above_valence_band_eV": 5.06, "below_conduction_band_eV": 0.18}], "capture_of_a_carrier": {"charge_before": 0, "captures": "hole", "zero_phonon_line_eV": 2.75, "relaxation_energy_eV": 1.3, "mean_phonon_energy_meV": 55, "huang_rhys_factor": 23.5, "classical_barrier_to_nonradiative_capture_eV": 0.4, "emission_peak_if_radiative_eV": 1.45, "emission_width_at_300_K_eV": 0.71}}}, "DD-RSH-CAM": {"method": {"name": "DD-RSH-CAM supercell at one k-point, with the atoms relaxed from where r²SCAN left them after a search in PBEsol, and corrected for its size, with r²SCAN's changes of energy in a larger supercell of 120 atoms", "program": "Our DFT code, after the semilocal runs in VASP 6.6.1, with our own scripts for the search, the relaxations and the size correction", "known_error": "Levels of a 4f shell weren't checked against measurement. In r²SCAN, Eu's lay 1.1 and 2.9 eV nearer the valence band, in two crystals, than an empirical model of spectra puts them."}, "values": {"host_band_gap_eV": 6.23, "stable_charges": [1, 0, -1], "further_charges_may_be_stable": true, "transition_levels": [{"charges": "+1/0", "above_valence_band_eV": 3.51, "below_conduction_band_eV": 2.72}, {"charges": "0/-1", "above_valence_band_eV": 5.74, "below_conduction_band_eV": 0.49}], "capture_of_a_carrier": {"charge_before": 0, "captures": "hole", "zero_phonon_line_eV": 3.51, "relaxation_energy_eV": 1.57, "mean_phonon_energy_meV": 56, "huang_rhys_factor": 27.9, "classical_barrier_to_nonradiative_capture_eV": 0.6, "emission_peak_if_radiative_eV": 1.94, "emission_width_at_300_K_eV": 0.79}}}}, "agreement": "The functionals r²SCAN, HSE06 and DD-RSH-CAM agree that this defect can turn positive (a donor level) or negative (an acceptor level), and that it is stable at a charge of +1, 0 and −1. A level counts here however deep it is, and needn't dope the crystal. Further charges may be stable in each. Of the levels that can be compared, (+1/0) differs most: r²SCAN, HSE06 and DD-RSH-CAM put it 59%, 53% and 56% of the way up their gaps, and differ by 6% of the gap. Levels that aren't settled in r²SCAN are left out of this comparison, and may differ more. These results aren't independent: the hybrids start from r²SCAN's structures and spins, or from each other's, and try no other charge, and r²SCAN takes HSE06's band edges. At a charge of −3 their spins differ, with a net moment of 4 μB in r²SCAN, 2 μB in HSE06 and 2 μB in DD-RSH-CAM.", "formation_energy_from_the_elements_in_mid_gap": {"about": "The guest comes from its element at 0 K, and any atom that it replaces returns to its own, so no compound limits their chemical potentials. The Fermi level is in the middle of HSE06's gap, and each method has its own lowest charge there. The elements have r²SCAN's structures and magnetic orders in each method, but for weak moments and moves worth under 0.05 eV, and any change that r²SCAN found in a larger supercell is added in each. Unless it's noted otherwise, the r²SCAN and rev-vdW-DF2 values are VASP's, shifted by our DFT code's difference from it on single points in r²SCAN. The HSE06 value comes from the same code and supercells as its levels, with no dispersion forces. The rev-vdW-DF2 value comes from single points in VASP on r²SCAN's structures and spins, at each charge within 0.5 eV of the lowest in r²SCAN. HSE06's and rev-vdW-DF2's formation energies haven't been checked against measurements. HSE06's value rests on elemental Ce and La, and a hybrid is poorly suited to a metal with partly filled d bands.", "r²SCAN": {"program": "VASP, shifted towards our DFT code", "charge": 1, "energy_eV": -0.4}, "HSE06": {"program": "our DFT code", "charge": 1, "energy_eV": -0.84, "by_charge_with_fermi_level_at_valence_band_top_eV": {"+1": -3.46, "0": -0.71, "−1": 4.35}}, "rev-vdW-DF2": {"program": "VASP, shifted towards our DFT code", "charge": 1, "energy_eV": -0.17}, "agreement": {"on_the_sign": "they agree", "spread_eV": 0.67, "spread_as_percent_of_the_mean_size": 143}}, "explaining_quantities": {"about": "These are for the first supercell, and the charges that came out stable, except those whose energy is only an estimate. Each functional relaxes from the last one's structure, and stops once it's predicted to gain under 8 meV more (16 in r²SCAN, after its first step), so distances may be a few hundredths of an Å off its own minimum, or still the last one's. One k-point can split bonds that should be equal, by as much as 6% for a soft centre in a narrow gap, and so a splitting of that size doesn't show a real distortion. A guest's move off its site may be false too. Orbitals are Kohn–Sham ones at the supercell's one k-point, which misses the band edges, and count from that functional's own valence-band top with no correction for the cell's charge, so they aren't transition levels. The nearest atoms needn't all be bonded.", "host_band_edges_on_r²SCAN's_structure_with_the_mean_potentials_aligned": {"r²SCAN": {"valence_band_top_eV": 0.0, "conduction_band_bottom_eV": 4.24}, "HSE06": {"valence_band_top_eV": -0.69, "conduction_band_bottom_eV": 4.59}}, "host_static_permittivity_in_r²SCAN_principal_values": [26.0, 26.0, 26.7], "r²SCAN": {"moments_and_shares": "within VASP's atomic spheres", "nearest_atoms_of_the_replaced_atom_Å": {"O": [2.36, 2.36, 2.36, 2.45, 2.73, 2.73, 2.73]}, "by_charge": {"+1": {"nearest_atoms_Å": {"O": [2.29, 2.29, 2.29, 2.4, 2.42, 2.42, 2.43]}, "guest_off_its_site_Å": 0.01, "largest_move_of_a_host_atom_Å": 0.31, "the_cell's_moment_μB": 0, "highest_filled_orbital": {"eV": -0.07, "percent_on_the_guest": 1}, "lowest_empty_orbital": {"eV": 2.24, "percent_on_the_guest": 98}}, "0": {"nearest_atoms_Å": {"O": [2.34, 2.35, 2.35, 2.42, 2.69, 2.69, 2.7]}, "guest_off_its_site_Å": 0.02, "largest_move_of_a_host_atom_Å": 0.05, "the_cell's_moment_μB": 1, "moment_on_the_guest_μB": 0.94, "highest_filled_orbital": {"eV": 3.32, "percent_on_the_guest": 97}, "lowest_empty_orbital": {"eV": 4.27, "percent_on_the_guest": 49}}, "-1": {"is_settled": false, "nearest_atoms_Å": {"O": [2.34, 2.34, 2.37, 2.41, 2.75, 2.78, 2.82]}, "guest_off_its_site_Å": 0.07, "largest_move_of_a_host_atom_Å": 0.08, "the_cell's_moment_μB": 2, "moment_on_the_guest_μB": 1.06, "highest_filled_orbital": {"eV": 3.84, "percent_on_the_guest": 39}, "lowest_empty_orbital": {"eV": 4.34, "percent_on_the_guest": 34}}, "-3": {"is_settled": false, "nearest_atoms_Å": {"O": [2.36, 2.39, 2.39, 2.4, 2.87, 2.88, 2.89]}, "guest_off_its_site_Å": 0.15, "largest_move_of_a_host_atom_Å": 0.12, "the_cell's_moment_μB": 4, "moment_on_the_guest_μB": 1.24, "highest_filled_orbital": {"eV": 4.06, "percent_on_the_guest": 83}, "lowest_empty_orbital": {"eV": 4.34, "percent_on_the_guest": 5}}}}, "HSE06": {"moments_and_shares": "Hirshfeld's and Voronoi's, in our DFT code", "nearest_atoms_of_the_replaced_atom_Å": {"O": [2.36, 2.36, 2.36, 2.44, 2.73, 2.73, 2.73]}, "by_charge": {"+1": {"nearest_atoms_Å": {"O": [2.27, 2.27, 2.27, 2.37, 2.41, 2.41, 2.42]}, "guest_off_its_site_Å": 0.01, "largest_move_of_a_host_atom_Å": 0.33, "the_cell's_moment_μB": 0, "highest_filled_orbital": {"eV": -0.07, "percent_on_the_guest": 0}, "lowest_empty_orbital": {"eV": 3.97, "percent_on_the_guest": 93}}, "0": {"nearest_atoms_Å": {"O": [2.35, 2.35, 2.35, 2.44, 2.69, 2.69, 2.69]}, "guest_off_its_site_Å": 0.0, "largest_move_of_a_host_atom_Å": 0.05, "the_cell's_moment_μB": 1, "moment_on_the_guest_μB": 0.99, "highest_filled_orbital": {"eV": 2.25, "percent_on_the_guest": 94}, "lowest_empty_orbital": {"eV": 5.41, "percent_on_the_guest": 3}}, "-1": {"nearest_atoms_Å": {"O": [2.33, 2.33, 2.39, 2.4, 2.7, 2.79, 2.85]}, "guest_off_its_site_Å": 0.09, "largest_move_of_a_host_atom_Å": 0.09, "the_cell's_moment_μB": 2, "moment_on_the_guest_μB": 1.11, "highest_filled_orbital": {"eV": 4.19, "percent_on_the_guest": 8}, "lowest_empty_orbital": {"eV": 5.37, "percent_on_the_guest": 4}}, "-2": {"is_settled": false, "nearest_atoms_Å": {"O": [2.34, 2.36, 2.37, 2.38, 2.78, 2.82, 2.95]}, "guest_off_its_site_Å": 0.13, "largest_move_of_a_host_atom_Å": 0.11, "the_cell's_moment_μB": 3, "moment_on_the_guest_μB": 1.24, "highest_filled_orbital": {"eV": 4.34, "percent_on_the_guest": 8}, "lowest_empty_orbital": {"eV": 5.38, "percent_on_the_guest": 4}}}}, "DD-RSH-CAM": {"moments_and_shares": "Hirshfeld's and Voronoi's, in our DFT code", "nearest_atoms_of_the_replaced_atom_Å": {"O": [2.36, 2.36, 2.36, 2.44, 2.73, 2.73, 2.73]}, "by_charge": {"+1": {"nearest_atoms_Å": {"O": [2.27, 2.27, 2.27, 2.34, 2.4, 2.4, 2.41]}, "guest_off_its_site_Å": 0.01, "largest_move_of_a_host_atom_Å": 0.35, "the_cell's_moment_μB": 0, "highest_filled_orbital": {"eV": -0.07, "percent_on_the_guest": 0}, "lowest_empty_orbital": {"eV": 6.27, "percent_on_the_guest": 49}}, "0": {"nearest_atoms_Å": {"O": [2.34, 2.36, 2.36, 2.43, 2.7, 2.7, 2.71]}, "guest_off_its_site_Å": 0.01, "largest_move_of_a_host_atom_Å": 0.04, "the_cell's_moment_μB": 1, "moment_on_the_guest_μB": 0.99, "highest_filled_orbital": {"eV": 0.99, "percent_on_the_guest": 89}, "lowest_empty_orbital": {"eV": 6.46, "percent_on_the_guest": 2}}, "-1": {"nearest_atoms_Å": {"O": [2.32, 2.34, 2.39, 2.4, 2.7, 2.79, 2.88]}, "guest_off_its_site_Å": 0.1, "largest_move_of_a_host_atom_Å": 0.1, "the_cell's_moment_μB": 2, "moment_on_the_guest_μB": 1.11, "highest_filled_orbital": {"eV": 4.51, "percent_on_the_guest": 7}, "lowest_empty_orbital": {"eV": 6.39, "percent_on_the_guest": 4}}, "-2": {"is_settled": false, "nearest_atoms_Å": {"O": [2.34, 2.36, 2.38, 2.38, 2.77, 2.8, 2.95]}, "guest_off_its_site_Å": 0.12, "largest_move_of_a_host_atom_Å": 0.12, "the_cell's_moment_μB": 3, "moment_on_the_guest_μB": 1.23, "highest_filled_orbital": {"eV": 4.71, "percent_on_the_guest": 7}, "lowest_empty_orbital": {"eV": 6.39, "percent_on_the_guest": 5}}, "-3": {"is_settled": false, "nearest_atoms_Å": {"O": [2.36, 2.4, 2.41, 2.42, 2.83, 2.84, 2.86]}, "guest_off_its_site_Å": 0.13, "largest_move_of_a_host_atom_Å": 0.13, "the_cell's_moment_μB": 2, "moment_on_the_guest_μB": 1.12, "highest_filled_orbital": {"eV": 4.75, "percent_on_the_guest": 7}, "lowest_empty_orbital": {"eV": 6.47, "percent_on_the_guest": 5}}}}}, "structure": {"host": {"relaxed_in": "r²SCAN", "relaxed_by": "our DFT code", "cell": {"a": 3.935, "c": 6.127}, "sites": [["La", "2d", "1/3", "2/3", 0.2462], ["O", "1a", 0, 0, 0], ["O", "2d", "1/3", "2/3", 0.6461]], "starting_structure": "a calculated one from the Materials Project"}, "defect_in_r²SCAN": {"supercell_vectors_Å": [[7.871, 0.0, -6.127], [-3.935, 6.816, -6.127], [3.935, 6.816, 6.127]], "the_16_nearest_atoms_from_the_guest_by_charge_Å": {"+1": [["O", 1.88, -1.12, 0.69], ["O", -1.91, -1.07, 0.69], ["O", 0.03, 2.19, 0.69], ["O", 0.0, 0.0, 2.4], ["O", -0.02, -1.98, -1.39], ["O", -1.71, 1.01, -1.39], ["O", 1.74, 0.98, -1.39], ["La", -1.94, -1.12, -3.03], ["La", 1.95, -1.11, -3.03], ["La", 0.0, 2.25, -3.03], ["O", 0.0, 0.01, -3.78], ["La", 1.92, -1.15, 3.14], ["La", -1.96, -1.09, 3.14], ["La", 0.04, 2.25, 3.14], ["La", -2.01, -3.35, 0.0], ["La", -1.89, 3.41, 0.0]], "0": [["O", -1.95, -1.13, 0.65], ["O", 0.02, 2.25, 0.65], ["O", 1.95, -1.13, 0.65], ["O", 0.01, 0.0, 2.42], ["O", 0.0, -2.22, -1.53], ["O", -1.91, 1.12, -1.53], ["O", 1.93, 1.11, -1.53], ["O", 0.01, 0.0, -3.73], ["La", -1.95, -1.13, -3.04], ["La", 0.01, 2.26, -3.04], ["La", 1.96, -1.13, -3.04], ["La", -1.96, -1.13, 3.09], ["La", 0.01, 2.26, 3.09], ["La", 1.96, -1.14, 3.09], ["La", -1.94, 3.39, -0.02], ["La", -3.92, 0.0, -0.03]], "-1, not settled": [["O", 0.1, 2.27, 0.58], ["O", -1.9, -1.24, 0.59], ["O", 1.97, -1.16, 0.6], ["O", 0.09, -0.05, 2.41], ["O", -1.96, 1.11, -1.57], ["O", 2.02, 1.11, -1.56], ["O", 0.03, -2.33, -1.6], ["O", 0.03, -0.03, -3.72], ["La", 0.0, 2.23, 3.02], ["La", -1.92, -1.13, 3.02], ["La", 0.04, 2.23, -3.04], ["La", -1.94, -1.17, -3.05], ["La", 1.98, -1.18, -3.05], ["La", -3.85, -0.01, -0.01], ["La", -1.94, 3.33, -0.01], ["La", 2.01, -1.18, 3.07]], "-3, not settled": [["O", 0.0, 0.0, 2.36], ["O", 0.0, 2.34, 0.46], ["O", 2.02, -1.18, 0.48], ["O", -2.04, -1.17, 0.48], ["O", -0.02, -2.32, -1.69], ["O", 2.03, 1.15, -1.68], ["O", -2.03, 1.17, -1.68], ["La", 0.0, 2.26, 2.9], ["La", -1.97, -1.13, 2.9], ["La", 1.95, -1.14, 2.91], ["La", 0.03, 2.24, -3.12], ["La", 1.93, -1.14, -3.12], ["La", -1.97, -1.1, -3.12], ["O", -0.01, 0.0, -3.87], ["La", 3.89, 0.05, -0.14], ["La", -1.92, -3.4, -0.14]]}}}, "notes": {"on all the methods": ["Charges from +1 to −3 were calculated, in a supercell of 60 atoms whose images lie 10.0 Å apart. There, at one mean-value k-point, away from Γ, VASP relaxed 72 defect structures with PBEsol, and then, with r²SCAN, the best at each charge that the defect held. A relaxation stops, often at its first step in the second functional, once it is predicted to gain under 4 meV more in the first or 8 meV in the second (16 after its first step), and that gain is counted. One that runs out of steps may have up to 50 meV left. The size correction (after Kumagai and Oba) uses a static permittivity of 26 to 27 by axis. Of the structures in PBEsol, 44 began from random distortions, at charges of +1, 0, −1, −2 and −3. Where PBEsol left other forms near the best there, the lowest few were relaxed in r²SCAN too. Last, two in PBEsol began from the best structure of a nearby charge. That stage found no clearly lower state that is counted.", "Only the nearest neighbours are listed, so longer bonds may be left out.", "Every value leaves out spin–orbit coupling, which in r²SCAN hardly changes the host's gap.", "The host was relaxed with its symmetry kept. On a coarser k-mesh that both codes took, VASP's gap with the supercell's PAW files differs from our DFT code's in HSE06 by +0.012 eV (+0.2%), and in DD-RSH-CAM by +0.013 eV (+0.2%).", "DD-RSH-CAM's share of exact exchange comes from the electronic permittivity in r²SCAN, and wasn't made self-consistent. Fitted to the screening in the random-phase approximation on r²SCAN's bands, its inverse range is 1.44 Å⁻¹.", "The search can still miss a lower structure. In 91 settled defects of a random sample, twelve further random starting structures at each charge that they held lowered the least energy at some Fermi level by over 0.1 eV in 11, in r²SCAN's first supercell. The median of those falls was 0.4 eV (17% of the gap), and the largest 1.9 eV. Counting unstable charges too, 27 of 424 states fell by over 0.1 eV. This record's values include no such further random structures.", "To scale any error here, 0.1 eV is 1.9% of this crystal's gap in HSE06. The tests and other runs of ours that the methods' notes cite mostly used earlier builds of the programs."], "on r²SCAN": ["Aligned by the mean electrostatic potential, HSE06's valence-band top lies 0.69 eV below r²SCAN's, and its conduction-band bottom 0.35 eV above r²SCAN's, whose gap is 4.24 eV with the supercell's settings. Unless it is said below, a deep level stays put while those edges move, so its depth changes by that edge's shift.", "With r²SCAN, VASP also relaxed the states that are stable or nearly so in a larger supercell, of 120 atoms whose images lie 13.6 Å apart, and corrected them likewise. That changed their energies by −0.01 eV at +1, 0.00 eV at 0, +0.02 eV at −1, +0.03 eV at −2 and +0.03 eV at −3. The results include those changes, while the structures and the relaxation that follows a capture are the first cell's. Any other charge takes the change of the nearest one that was repeated. Counting from the valence-band top, the first cell alone gave (+1/0) at 3.09 eV; (0/−1) at 4.95 eV; (−1/−3) at 5.14 eV. Not all of that is settled.", "At a charge of +1, it has 7 O at 2.29 to 2.43 Å, where La had 7 O at 2.37 to 2.73 Å. At a charge of 0, with one unpaired electron and 95% of the atoms' spin on one Ce, it has 7 O at 2.34 to 2.70 Å, where La had 7 O at 2.37 to 2.73 Å. At a charge of −1, with two unpaired electrons and 70% of the atoms' spin on one Ce, it has 7 O at 2.34 to 2.82 Å, where La had 7 O at 2.37 to 2.73 Å. At a charge of −3, with four unpaired electrons and 48% of the atoms' spin on one Ce, it has 7 O at 2.36 to 2.89 Å, where La had 7 O at 2.37 to 2.73 Å.", "At a charge of 0 the defect can capture a hole from the valence-band top, which frees 3.10 eV. The atoms then move, by 3.2 amu^½ Å in mass-weighted distance, and give 0.98 eV to phonons, so the emission peaks at 2.12 eV. Of that relaxation, 0.37 eV is the correction for the cell's size, mostly for the ions' polarisation beyond it. The motion and its forces are only those within the cell. By the forces that set off that motion, the phonons' mean energy is 55 meV, and so the Huang–Rhys factor is 18. That makes the band 0.55 eV wide at half its height in the cold, and 0.62 eV at 300 K. The two states' parabolas cross 1.2 eV up, which is the classical barrier to capture without light. Any error in HSE06's gap passes into these energies. Stiff modes rule the phonons' mean energy, so the Huang–Rhys factor is a lower bound. This isn't the light of a transition within Ce's own d or f shells, which wasn't calculated. The hole is taken from its band's edge, though by this method it first traps itself in this crystal, by 0.55 eV, which would lower the zero-phonon line by as much. In our tests of an earlier version of this method in GaN, emission peaks were 0.15 to 0.9 eV too low, or 4 to 26% of its gap.", "Where Ce has a partly filled d or f shell, its levels are less sure, since r²SCAN misplaces such a shell. Spin–orbit coupling is left out, though it is strong in the f shell of Ce. Much of the conduction-band bottom lies on La, whose 4f levels r²SCAN misplaces, so the defect's levels are less sure than usual.", "The charge −2 misses being stable by 0.28 eV. But its electron is taken to move with the conduction-band bottom from r²SCAN to HSE06, which adds 0.35 eV, while those at −3 aren't, in much the same structure. So it may be stable, and its energy and levels aren't settled. Whether a charge more negative than −1 is stable isn't known, since that turns on an energy that this method can't give.", "These numbers aren't settled, and are only for information. With the Fermi level at the valence-band top, the formation energy came out at 5.03 eV at a charge of −1, 10.45 eV at −2 and 15.31 eV at −3. Counted from the valence-band top, the runs put the level (0/−1) at 4.97 eV and the level (−1/−3) at 5.14 eV.", "O₂ is taken as no richer than at 1000 K and 1 bar, and all else is at 0 K. With the Fermi level less than 3.04 eV above the valence-band top its energy is below zero, so it would form until it had pushed the Fermi level back.", "The energy at a charge of −1 and the levels beside it aren't settled, since they turn on whether one of its orbitals shifts with a band edge from r²SCAN to HSE06. HSE06 often makes so wide a gap too narrow, by a few tenths of an eV or, in the widest, by over 2 eV, so levels may lie further from one edge or both than is given, and one just inside the true gap may be missed. The edges' error also passes into the formation energies of charged states, and of those with a shallow or localised carrier.", "The chemical potentials rest on energies at 0 K in r²SCAN, by our DFT code, of the elements, the host and any competing phases, each relaxed within its symmetry and searched for lower magnetic states in small cells. Those phases were picked from lists of known and predicted crystals by earlier calculations and learned potentials' estimates, so one may have been missed. Unmeasured cells that seem to be only the host with a little of the guest weren't counted.", "The formation energy depends only on the difference between the two chemical potentials, and other pairs may give the same.", "The potentials depend on a compound of which our lists have no measured structure. If it isn't really so stable, the defect would usually cost less."], "on HSE06": ["Our DFT code then relaxed the perfect cell and five of the defect's structures in HSE06, on the same lattice. The perfect cell's atoms moved by up to 0.01 Å, which gained 0.01 eV, and the defect's structures were given the same moves beforehand. The valence-band top and the gap of 5.23 eV are HSE06's by our DFT code for the crystal's own cell, whose atoms were relaxed likewise, but on a k-mesh and with its symmetry kept. That narrowed the gap by 0.05 eV.", "A charge of −2 isn't counted, since its last carriers may belong to the host, and stay near the defect only in so small a cell. But it may be a real state of the defect.", "At each structure's end our DFT code searched for a lower electronic state, with the net spin free. The atoms were held in that search, so it can miss a state that is lower only once they have moved. At a charge of −3 the state that counts is that search's, with two unpaired electrons, and lies 0.04 eV below the state with four unpaired electrons from which the search began, which is part of its gain on relaxing.", "With r²SCAN, VASP also relaxed the states that are stable or nearly so in a larger supercell, of 120 atoms whose images lie 13.6 Å apart, and corrected them likewise. That changed their energies by −0.01 eV at +1, 0.00 eV at 0, +0.02 eV at −1, +0.03 eV at −2 and +0.03 eV at −3. HSE06 wasn't run in that cell, and its energies at those charges are given the same changes. Any other charge takes the change of the nearest one that was repeated.", "As the Fermi level rises through the gap, the defect's charge seems to go from +1 to 0, then −1, then −2. (+1/0) lies 2.75 eV above the valence-band top and 2.48 eV below the conduction-band bottom. (0/−1) lies 5.06 eV above the valence-band top and 0.18 eV below the conduction-band bottom. (−1/−2) isn't settled, and came out 5.19 eV above the valence-band top and 0.04 eV below the conduction-band bottom.", "Counting from the valence-band top, the study from r²SCAN's energies, in HSE06's gap of 5.28 eV on r²SCAN's structure, has (+1/0) at 3.10 eV; (0/−1) at 4.97 eV; (−1/−3) at 5.14 eV. Not all of that study's levels are settled.", "At a charge of +1, it has 7 O at 2.27 to 2.42 Å, where La had 7 O at 2.36 to 2.73 Å. At a charge of 0, with one unpaired electron and 97% of the atoms' spin on one Ce, it has 7 O at 2.35 to 2.69 Å, where La had 7 O at 2.36 to 2.73 Å. At a charge of −1, with two unpaired electrons and 55% of the atoms' spin on one Ce, it has 7 O at 2.33 to 2.85 Å, where La had 7 O at 2.36 to 2.73 Å. At a charge of −2, with three unpaired electrons and 41% of the atoms' spin on one Ce, it has 6 O at 2.34 to 2.82 Å, where La had 7 O at 2.36 to 2.73 Å (of which 1 O is now 2.95 Å away).", "The defect's own relaxation in HSE06 gained 0.03 eV at +1, 0.01 eV at 0, 0.04 eV at −1, 0.06 eV at −2 and 0.12 eV at −3.", "At a charge of 0 the defect can capture a hole from the valence-band top, which frees 2.75 eV. The atoms then move, by 3.6 amu^½ Å in mass-weighted distance, and give 1.30 eV to phonons, so the emission peaks at 1.45 eV. Of that relaxation, 0.39 eV is the correction for the cell's size, mostly for the ions' polarisation beyond it. The motion and its forces are only those within the cell. By the forces that set off that motion, the phonons' mean energy is 55 meV, and so the Huang–Rhys factor is 24. That makes the band 0.63 eV wide at half its height in the cold, and 0.71 eV at 300 K. The two states' parabolas cross 0.40 eV up, which is the classical barrier to capture without light. Any error in HSE06's gap passes into these energies. Stiff modes rule the phonons' mean energy, so the Huang–Rhys factor is a lower bound. This isn't the light of a transition within Ce's own d or f shells, which wasn't calculated. This hybrid's light, as it's calculated here, wasn't checked against measurement.", "Where Ce has a partly filled d or f shell, its levels are less sure, since its starting structures and spins come from semilocal functionals, and a hybrid too can misplace such a shell. Spin–orbit coupling is left out, though it is strong in the f shell of Ce. Much of the conduction-band bottom lies on La, whose 4f levels r²SCAN misplaces, so the defect's levels are less sure than usual. That near the conduction-band bottom, and at so high a charge, (−1/−2) may not lie in the gap at all, given the error of the correction for the cell's size.", "HSE06 often makes so wide a gap too narrow, by a few tenths of an eV or, in the widest, by over 2 eV, so levels may lie further from one edge or both than is given, and one just inside the true gap may be missed."], "on DD-RSH-CAM": ["Our DFT code then relaxed the perfect cell and five of the defect's structures in DD-RSH-CAM, on the same lattice. The perfect cell's atoms moved by up to 0.01 Å, which gained 0.03 eV, and the defect's structures were given the same moves beforehand. The valence-band top and the gap of 6.23 eV are DD-RSH-CAM's by our DFT code for the crystal's own cell, whose atoms were relaxed likewise, but on a k-mesh and with its symmetry kept. That narrowed the gap by 0.07 eV. DD-RSH-CAM's share of exact exchange falls from 100% at short range to 22% at long range, which is the inverse of the crystal's electronic permittivity, and is half way between at 0.3 Å.", "A charge of −2 or −3 isn't counted, since its last carriers may belong to the host, and stay near the defect only in so small a cell. But it may be a real state of the defect.", "At each structure's end our DFT code searched for a lower electronic state, with the net spin free. The atoms were held in that search, so it can miss a state that is lower only once they have moved. At a charge of −3 the state that counts is that search's, with two unpaired electrons, and lies 0.07 eV below the state with four unpaired electrons from which the search began, which is part of its gain on relaxing.", "With r²SCAN, VASP also relaxed the states that are stable or nearly so in a larger supercell, of 120 atoms whose images lie 13.6 Å apart, and corrected them likewise. That changed their energies by −0.01 eV at +1, 0.00 eV at 0, +0.02 eV at −1, +0.03 eV at −2 and +0.03 eV at −3. DD-RSH-CAM wasn't run in that cell, and its energies at those charges are given the same changes. Any other charge takes the change of the nearest one that was repeated.", "As the Fermi level rises through the gap, the defect's charge seems to go from +1 to 0, then −1, then −2, then −3. (+1/0) lies 3.51 eV above the valence-band top and 2.72 eV below the conduction-band bottom. (0/−1) lies 5.74 eV above the valence-band top and 0.49 eV below the conduction-band bottom. (−1/−2) isn't settled, and came out 5.90 eV above the valence-band top and 0.33 eV below the conduction-band bottom. (−2/−3) isn't settled, and came out 6.03 eV above the valence-band top and 0.20 eV below the conduction-band bottom.", "Counting from the valence-band top, the study from r²SCAN's energies, in HSE06's gap of 5.3 eV, has (+1/0) at 3.10 eV; (0/−1) at 4.97 eV; (−1/−3) at 5.14 eV. That puts (+1/0) 2.18 eV, (0/−1) 0.32 eV and (−1/−3) 0.14 eV below HSE06's conduction-band bottom. Not all of that study's levels are settled.", "At a charge of +1, it has 7 O at 2.27 to 2.41 Å, where La had 7 O at 2.36 to 2.73 Å. At a charge of 0, with one unpaired electron and 98% of the atoms' spin on one Ce, it has 7 O at 2.34 to 2.71 Å, where La had 7 O at 2.36 to 2.73 Å. At a charge of −1, with two unpaired electrons and 56% of the atoms' spin on one Ce, it has 7 O at 2.32 to 2.88 Å, where La had 7 O at 2.36 to 2.73 Å. At a charge of −2, with three unpaired electrons and 41% of the atoms' spin on one Ce, it has 6 O at 2.34 to 2.80 Å, where La had 7 O at 2.36 to 2.73 Å (of which 1 O is now 2.95 Å away). At a charge of −3, with two unpaired electrons and 40% of the atoms' spin on one Ce, it has 7 O at 2.36 to 2.86 Å, where La had 7 O at 2.36 to 2.73 Å.", "The defect's own relaxation in DD-RSH-CAM gained 0.07 eV at +1, 0.02 eV at 0, 0.05 eV at −1, 0.09 eV at −2 and 0.19 eV at −3.", "At a charge of 0 the defect can capture a hole from the valence-band top, which frees 3.51 eV. The atoms then move, by 4.1 amu^½ Å in mass-weighted distance, and give 1.57 eV to phonons, so the emission peaks at 1.94 eV. Of that relaxation, 0.41 eV is the correction for the cell's size, mostly for the ions' polarisation beyond it. The motion and its forces are only those within the cell. By the forces that set off that motion, the phonons' mean energy is 56 meV, and so the Huang–Rhys factor is 28. That makes the band 0.70 eV wide at half its height in the cold, and 0.79 eV at 300 K. The two states' parabolas cross 0.60 eV up, which is the classical barrier to capture without light. Any error in DD-RSH-CAM's gap passes into these energies. Stiff modes rule the phonons' mean energy, so the Huang–Rhys factor is a lower bound. This isn't the light of a transition within Ce's own d or f shells, which wasn't calculated. This hybrid's light, as it's calculated here, wasn't checked against measurement.", "Where Ce has a partly filled d or f shell, its levels are less sure, since its starting structures and spins come from semilocal functionals, and a hybrid too can misplace such a shell. Spin–orbit coupling is left out, though it is strong in the f shell of Ce. Much of the conduction-band bottom lies on La, whose 4f levels r²SCAN misplaces, so the defect's levels are less sure than usual. That near the conduction-band bottom, and at so high a charge, (−2/−3) may not lie in the gap at all, given the error of the correction for the cell's size.", "In our tests on oxides of Zn, Cd or main-group metals, DD-RSH-CAM's gap was usually wider than the measured one, in nine of them by 0.7 eV on average. So this gap may be too wide, and levels may lie nearer one edge or both than is given."]}, "run_times": ["HSE06 single point, with a search for lower states, in our DFT code, 2 runs (60 atoms): 315 to 514 s each on 8 vCPUs (AMD EPYC, Intel Xeon).", "HSE06 relaxation, with a search for lower states, in our DFT code, 6 runs (60 atoms): 194 to 7,975 s each on 8 vCPUs (AMD EPYC, Intel Xeon).", "HSE06 band edges of the host in our DFT code (5 atoms): 12 s on 16 vCPUs (AMD EPYC).", "HSE06 relaxation of the host's own cell in our DFT code (5 atoms): 23 s on 8 vCPUs (AMD EPYC).", "HSE06 band edges of the host in our DFT code (5 atoms): 26 s on 8 vCPUs (AMD EPYC).", "DD-RSH-CAM single point, with a search for lower states, in our DFT code, 2 runs (60 atoms): 382 to 969 s each on 8 vCPUs (AMD EPYC, Intel Xeon).", "DD-RSH-CAM relaxation, with a search for lower states, in our DFT code, 6 runs (60 atoms): 399 to 12,413 s each on 8 vCPUs (AMD EPYC, Intel Xeon).", "DD-RSH-CAM band edges of the host in our DFT code (5 atoms): 14 s on 16 vCPUs (AMD EPYC).", "DD-RSH-CAM relaxation of the host's own cell in our DFT code (5 atoms): 40 s on 8 vCPUs (Intel Xeon).", "DD-RSH-CAM band edges of the host in our DFT code (5 atoms): 98 s on 8 vCPUs (Intel Xeon).", "HSE06 single point of a reference in our DFT code, 2 runs (1 to 4 atoms): 25 to 67 s each on 8 vCPUs (AMD EPYC).", "r²SCAN single point, with a search for lower states, in our DFT code, 5 runs (60 atoms): 45 to 927 s each on 8 vCPUs (AMD EPYC, Intel Xeon).", "r²SCAN single point of a reference in our DFT code, 2 runs (1 to 4 atoms): 3 to 5 s each on 8 vCPUs (AMD EPYC).", "G₀W₀ of the host in our DFT code (5 atoms): 14 s on 16 vCPUs (AMD EPYC).", "G₀W₀ of a doped supercell in our DFT code (60 atoms): 195 s on 16 vCPUs (Intel Xeon)."]}